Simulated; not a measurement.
{"formula": "Li2HgGeSe4", "space_group": "I-42m", "property": "refractive index and optical absorption", "method": {"name": "r²SCAN+rVV10 by independent particles, moved to HSE06's gap, without excitons, local fields, phonons or spin–orbit coupling", "program": "dft", "known_error": "In our tests on 54 crystals with direct gaps over 1.2 eV, it missed the refractive index measured below the gap by 3% on average, while Abbe numbers were about a quarter too high, and absorption near the edge was often only half the measured."}, "notes": ["If p, d or f levels of Hg form a band edge, spin–orbit coupling mixes them, which can shrink the spread between polarisations.", "The onsets share the error of HSE06's gap. In our tests on 150 semiconductors to which it gave 1 to 4 eV, HSE06 missed the measured gap by 0.3 eV on average, and was up to about 1 eV too narrow in ionic ones.", "The remaining notes are on the crystal's structure and ground state.", "The gap in r²SCAN+rVV10 is typically 20 to 30% too narrow, by our tests.", "With spin–orbit coupling a gap in r²SCAN+rVV10 is usually too narrow, so it needn't be nearer the real one than the gap without."], "caution": "Some of these results are doubtful; see the notes after them.", "values": {"refractive_index_at_long_wavelengths": 2.54, "electronic_permittivity": 6.45, "refractive_index_at_589_nm": 2.91, "refractive_index_at_589_nm_by_polarisation": {"across c": 2.95, "along c": 2.83}, "birefringence_at_long_wavelengths": 0.086, "birefringence_at_589_nm": 0.125, "abbe_number": null, "onset_of_direct_absorption_at_1_per_μm_eV": 1.98, "onset_above_band_gap_eV": 0.05, "onset_of_direct_absorption_at_10_per_μm_eV": 2.79, "direct_absorption_at_589_nm_per_μm": 2.5, "efficiency_of_an_ideal_solar_cell_0.5_μm_thick_by_direct_absorption_percent": 22.4}, "structure": {"cell": {"a": 5.803, "c": 11.484}, "sites": [["Li", "4d", 0, 0.5, 0.25], ["Hg", "2a", 0, 0, 0], ["Ge", "2b", 0, 0, 0.5], ["Se", "8i", 0.2258, 0.2258, 0.3725]], "relaxed_in": "r²SCAN+rVV10", "starting_structure": "a calculated one, made by putting other elements into a structure from the Materials Project or the Crystallography Open Database and relaxing it with the learned potential PET-OMat"}, "ground_state": {"method": "r²SCAN+rVV10", "program": "dft", "energy_above_hull_meV_per_atom": 0, "magnetic_order": "none"}, "notes_on_the_results": {"notes": ["Every transition is moved up by 0.54 eV, which makes the least direct gap 1.93 eV, as in HSE06. That is also its band gap.", "The transition across r²SCAN+rVV10's least direct gap, at Γ, is allowed: its Kane energy 2|p|²/m is 4.32 eV, as a mean over polarisations (6.5 across c and 0.00 along c). That is summed over the 2 transitions within about 0.03 eV of the lowest. Another strong transition lies only 0.10 eV higher, and isn't counted.", "Some polarisation reaches 1 per μm at 1.96 eV, and at 2.05 eV all of them do, a spread of 0.10 eV. By axis, it is first reached at 1.96 eV across c and 2.05 eV along c.", "Up to 9 eV, the mean ε₂, smoothed by 0.1 eV, has peaks of 6.9 at 3.3 eV, 7.8 at 6.3 eV, 7.6 at 7.5 eV and 7.7 at 8.2 eV.", "Light of 589 nm lies above the direct gap, so the index there is the real part of a complex one, which we haven't tested and which can change fast with the wavelength. The mean index rises by 0.2192 from 656 to 486 nm, for an Abbe number of 8.7, which doesn't count, since the crystal absorbs at or near those wavelengths.", "Sunlight (AM1.5G) offers 16.2 mA/cm² above the band gap of 1.93 eV, of which a film 500 nm thick on a mirror, with no reflection at its front, absorbs 14.9. With only the radiative loss of a perfect absorber with that gap, a film's efficiency would be 22.4%.", "Spin–orbit coupling, which is left out, narrows the least direct gap by 0.14 eV, and may move the onsets by as much."]}, "run_times": {"this_property": ["HSE06 single point with band energies (8 atoms, 75 k-points, bands at 5 k-points): 22 s on 16 vCPUs (AMD EPYC).", "r²SCAN+rVV10 single point with independent-particle optics (8 atoms, 5×5×5 k-mesh, 89 bands, k·p interpolation between the k-points): 68 s on 4 vCPUs (Intel Xeon).", "r²SCAN+rVV10 single point with independent-particle optics (8 atoms, 5×5×5 k-mesh, 1 k-point for the optics, 13 empty bands): 34 s on 4 vCPUs (Intel Xeon).", "Together these used 13 vCPU-minutes."]}}